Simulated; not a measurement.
{"formula": "Y4PtSe2S", "space_group": "P2/m", "property": "Bader charges", "method": {"name": "r²SCAN, with Bader's analysis of the density", "program": "our DFT code", "known_error": "In our tests on over 100 crystals, our DFT code's and VASP's mean charges of an element differed by 0.01 e in the median, and by about 0.3 e at most, in perchlorates, where our DFT code's match a calculation with all the electrons."}, "notes": ["A Bader charge is not an oxidation state: in a salt it's usually smaller, and in an alloy it also counts how the atoms share the space.", "Our own script averages the atoms' charges, and gives any maximum of the density on a bond between two like atoms of a non-metal or metalloid to those atoms.", "Electrons between the atoms, as in an electride, count as an atom's unless the density has a maximum there.", "The values leave out spin–orbit coupling."], "values": {"mean_charges_e": {"Y": 1.78, "Pt": -2.41, "Se": -1.53, "S": -1.64}, "mean_basin_volumes_Å3": {"Y": 15.6, "Pt": 34.8, "Se": 32.2, "S": 28.3}}, "structure": {"cell": {"a": 7.087, "b": 3.983, "c": 7.128, "beta": 109.24}, "sites": [["Y", "2m", 0.254, 0, 0.7645], ["Y", "2n", 0.2368, 0.5, 0.2298], ["Pt", "1a", 0, 0, 0], ["Se", "1f", 0, 0.5, 0.5], ["Se", "1g", 0.5, 0, 0.5], ["S", "1e", 0.5, 0.5, 0]], "relaxed_in": "r²SCAN", "starting_structure": "a calculated one from the Alexandria database"}, "ground_state": {"method": "r²SCAN", "program": "our DFT code", "energy_above_hull_meV_per_atom": 24, "magnetic_order": "none"}, "run_times": {"this_property": ["Our DFT code, r²SCAN single point with Bader charges (8 atoms, 480 k-points): 13 s on 16 vCPUs (AMD EPYC)."]}}